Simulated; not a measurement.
{"formula": "InAlAs2", "space_group": "P-4m2", "property": "shifts of the vibrations at Γ with pressure", "method": {"name": "harmonic modes at Γ, from force constants by displacements in r²SCAN+rVV10, in cells with 2% less and more volume, with the shape and atoms relaxed", "program": "The DFT code, with our own scripts for the modes and their slopes", "known_error": "In our tests on 14 insulators without moments, half of 62 measured slopes, all under 10 cm⁻¹ per GPa, were met within 0.4, and nine in ten within 1.1."}, "notes": ["A Grüneisen parameter is −d ln ν/d ln V, and a slope is that times the frequency over the bulk modulus, both at zero pressure and 0 K.", "In our tests, two codes' Grüneisen parameters differed by up to 0.15 for lines above 170 cm⁻¹, and mostly by up to 0.4 for those from 90 to 150, and none under 90 was compared. For a line near 90 cm⁻¹ that pressure softens fast, they were −5.9 and −4.4.", "Polar modes are taken at their transverse frequencies.", "The remaining notes are on the crystal's structure and ground state.", "The gap in r²SCAN+rVV10 is typically 20 to 30% too narrow, by our tests."], "caution": "The crystal's structure or ground state is in some doubt; see the notes after the results.", "values": {"highest_mode_slope_cm-1_per_GPa": 5.1, "highest_mode_gruneisen_parameter": 0.99, "least_gruneisen_parameter_of_modes_from_50_cm-1": -1.6, "modes": [{"frequency_cm-1": 75, "symmetry": "E", "allowed_in": "Raman and infrared", "gruneisen_parameter": -1.6, "slope_cm-1_per_GPa": -1.8, "kinetic_energy_and_motion": "As 55%, In 28%, Al 18%"}, {"frequency_cm-1": 208, "symmetry": "A1", "allowed_in": "Raman", "gruneisen_parameter": 1.19, "slope_cm-1_per_GPa": 3.6, "kinetic_energy_and_motion": "As 100%"}, {"frequency_cm-1": 208, "symmetry": "B2", "allowed_in": "Raman and infrared", "gruneisen_parameter": 1.22, "slope_cm-1_per_GPa": 3.7, "kinetic_energy_and_motion": "In 60%, As 37%; stretches In–As"}, {"frequency_cm-1": 219, "symmetry": "E", "allowed_in": "Raman and infrared", "gruneisen_parameter": 1.33, "slope_cm-1_per_GPa": 4.2, "kinetic_energy_and_motion": "As 67%, In 33%; stretches In–As"}, {"frequency_cm-1": 339, "symmetry": "E", "allowed_in": "Raman and infrared", "gruneisen_parameter": 1.56, "slope_cm-1_per_GPa": 7.7, "kinetic_energy_and_motion": "Al 73%, As 27%; stretches Al–As"}, {"frequency_cm-1": 354, "symmetry": "B2", "allowed_in": "Raman and infrared", "gruneisen_parameter": 0.99, "slope_cm-1_per_GPa": 5.1, "kinetic_energy_and_motion": "Al 88%; stretches Al–As"}], "bulk_modulus_GPa": 69, "percent_change_of_axes_for_1_percent_of_volume": {"a": 0.33, "c": 0.34}}, "structure": {"cell": {"a": 4.144, "c": 5.875}, "sites": [["In", "1a", 0, 0, 0], ["Al", "1c", 0.5, 0.5, 0.5], ["As", "2g", 0, 0.5, 0.2714]], "relaxed_in": "r²SCAN+rVV10", "starting_structure": "a calculated one, made by putting other elements into a structure from the Materials Project or the Crystallography Open Database and relaxing it with the learned potential PET-OMat"}, "ground_state": {"method": "r²SCAN+rVV10", "program": "dft", "energy_above_hull_meV_per_atom": 12, "magnetic_order": "none"}, "notes_on_the_results": {"notes": ["A separate calculation of its harmonic spectrum, by frozen waves, found no imaginary mode at its own wavevectors.", "The remaining notes are on the crystal's structure and ground state.", "Another structure of this formula, one from Alexandria in space group I-42d, lies 12 meV per atom below the crystal."]}, "run_times": {"this_property": ["r²SCAN+rVV10 relaxation in a fixed cell, 5 runs (4 atoms, 392 k-points): from 9 s (1 step) to 17 s (3 steps) on 4 vCPUs (AMD EPYC), summing to 64 s.", "r²SCAN+rVV10 finite-difference Γ-point phonons with their ground state, 3 runs (4 atoms, 216 k-points): 15 to 22 s each on 16 vCPUs (AMD EPYC), summing to 57 s.", "Together these used 19 vCPU-minutes."]}}